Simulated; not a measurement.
{"formula": "Sr2P6O17", "space_group": "P2_1", "property": "point defect", "of": {"defect": "La on Sr's site", "site": ["Sr", "2a", 0.2155, 0.7143, 0.6716]}, "method": {"name": "r²SCAN supercell at one k-point, searched from several starting structures in PBEsol, corrected for its size, and set against HSE06's band edges", "program": "VASP 6.6.1, with our DFT code for the band edges and the permittivity, and pydefect 0.10.1 for the correction"}, "notes": ["This La has its usual valence at a charge of +1, so at −1 the last electrons may be trapped on the host's atoms beside it. Only the nearest neighbours are listed, so longer bonds may be left out.", "The remaining notes are on the crystal's structure and ground state.", "The gap in r²SCAN is typically 20 to 30% too narrow, by our tests."], "caution": "Some of these results are doubtful; see the notes after them.", "values": {"stable_charges": null, "transition_levels": null, "formation_energy_with_fermi_level_at_valence_band_top_eV": null, "formation_energy_with_fermi_level_in_mid_gap_eV": null}, "structure": {"cell": {"a": 7.189, "b": 13.318, "c": 7.204, "beta": 105.33}, "sites": [["Sr", "2a", 0.19, 0, 0.3784], ["Sr", "2a", 0.2155, 0.7143, 0.6716], ["P", "2a", 0.0134, 0.7799, 0.1016], ["P", "2a", 0.2425, 0.4595, 0.0228], ["P", "2a", 0.2592, 0.4911, 0.4466], ["P", "2a", 0.318, 0.2695, 0.4985], ["P", "2a", 0.3243, 0.9666, 0.8817], ["P", "2a", 0.34, 0.1811, 0.8839], ["O", "2a", 0.079, 0.8212, 0.3], ["O", "2a", 0.0946, 0.552, 0.4727], ["O", "2a", 0.1238, 0.1846, 0.8908], ["O", "2a", 0.1443, 0.5239, 0.8617], ["O", "2a", 0.1464, 0.7505, 0.9882], ["O", "2a", 0.1521, 0.3537, 0.031], ["O", "2a", 0.1693, 0.1924, 0.4134], ["O", "2a", 0.2064, 0.3754, 0.4618], ["O", "2a", 0.2269, 0.979, 0.0359], ["O", "2a", 0.2553, 0.5065, 0.2223], ["O", "2a", 0.2469, 0.9033, 0.7091], ["O", "2a", 0.3517, 0.076, 0.7856], ["O", "2a", 0.3634, 0.2614, 0.7338], ["O", "2a", 0.4564, 0.5155, 0.5623], ["O", "2a", 0.455, 0.435, 0.0198], ["O", "2a", 0.479, 0.1921, 0.0709], ["O", "2a", 0.4942, 0.7748, 0.5459]], "relaxed_in": "r²SCAN", "starting_structure": "a measured one from the Crystallography Open Database"}, "ground_state": {"method": "r²SCAN", "program": "our DFT code", "energy_above_hull_meV_per_atom": 0, "magnetic_order": "none"}, "notes_on_the_results": {"notes": ["Charges from +1 to −3 were calculated, in a supercell of 100 atoms whose images lie 8.7 Å apart. There, at one mean-value k-point, away from Γ, VASP relaxed 21 defect structures with PBEsol, and then, with r²SCAN, the best at each charge that the defect held. A relaxation stops, often at its first step in the second functional, once it is predicted to gain under 4 meV more in the first or 8 meV in the second, and that gain is counted. One that runs out of steps may have up to 50 meV left. The size correction (after Kumagai and Oba) uses a static permittivity of 5.6 to 7.1 by axis. Of two sites it is on the one that is lowest at a charge of +1, by 0.09 eV in PBEsol. Its other charges were started only there, and on another site its levels may differ.", "The band edges are HSE06's, by our DFT code, 7.5 eV apart. Aligned by the mean electrostatic potential, HSE06's valence-band top lies 0.85 eV below r²SCAN's, and its conduction-band bottom 0.37 eV above r²SCAN's, whose gap is 6.26 eV with the supercell's settings. Unless it is said below, a deep level stays put while those edges move, so its depth changes by that edge's shift.", "The defect's levels aren't settled, since at a charge of 0 and −1 a run didn't finish or didn't settle, and at a charge of −3 the whole cell rearranged.", "The study goes on without counting those runs of the defect, so none of the numbers below is settled. That leaves no calculated state at a charge of −3, though one there may be stable. It may lie far lower, so any formation energy below may be far too high, and any charge beyond those that were calculated is a guess. As the Fermi level rises through the gap, the defect's charge goes from +1 to −1. (+1/−1) lies 5.21 eV above the valence-band top and 2.27 eV below the conduction-band bottom. It takes more than one electron at once (negative U), and there the charge 0 lies 0.87 eV higher.", "At a charge of +1, it has 8 O at 2.44 to 2.91 Å, where Sr had 8 O at 2.49 to 2.99 Å. At a charge of −1, it has 8 O at 2.45 to 3.00 Å, where Sr had 8 O at 2.49 to 2.99 Å, and one O atom has moved 1.3 Å off its site.", "Formation energy, not settled: 0.81 eV with the Fermi level in mid-gap (−2.93 eV at the valence-band top and 0.01 eV at the conduction-band bottom), under the conditions of growth that favour the defect most, with chemical potentials, counted from the elements at 0 K, of −8.66 eV for La and −6.52 eV for Sr, in equilibrium with elemental P, solid SrP₂O₆ from the Materials Project and solid LaP₅O₁₄ from the Materials Project. Where the energy is below zero, the defect would form until it had moved the Fermi level.", "At a charge of 0, −1 and −3 at least one starting structure didn't settle, or rearranged the whole cell, and is left out. Where La has a partly filled d or f shell, its levels are less sure, since r²SCAN misplaces such a shell.", "These further numbers aren't settled. A state at a charge of −3 isn't counted, since the whole cell rearranged. If it is counted, then by r²SCAN's own states, at +1, 0, −1 and −3, (−1/−3) lies 2.21 eV below the conduction-band bottom."], "on_the_method": {"known_error": "Twenty donors' levels were 0.15 eV from measured ones on average, but the seven deeper than 0.1 eV were 0.4 off and the worst 1.4; formation energies were 0.5 eV off for Schottky and Frenkel pairs, nearly all in halides, and a like calculation of neutral oxygen vacancies was 0.8 eV off."}}, "run_times": {"this_property": ["Our DFT code, r²SCAN single point (50 atoms, 20 k-points): 15 s on 16 vCPUs (AMD EPYC).", "Our DFT code, HSE06 single point with band energies (50 atoms, 12 k-points, bands at 1 k-point): 4.1 min on 32 vCPUs (AMD EPYC).", "Our DFT code, r²SCAN single point with band energies (50 atoms, 32 k-points, bands at 4 k-points): 25 s on 16 vCPUs (AMD EPYC).", "Our DFT code, r²SCAN DFPT Γ-point phonons, permittivity and Born charges with their ground state (50 atoms, 20 k-points, further k-points of its own for the field's response): 7.2 min on 16 vCPUs (AMD EPYC).", "pydefect, finite-size charge corrections, 17 runs: 2 to 4 s each on 4 vCPUs, summing to 48 s.", "Its runs, timed or not, include those on the perfect crystal, and any on an element, but not those behind its hull of competing phases."]}}